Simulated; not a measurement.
{"formula": "W3Co3C", "space_group": "Fd-3m", "property": "magnetocrystalline anisotropy and orbital moments", "method": {"name": "r²SCAN with spin–orbit coupling, by second variation with a local stand-in for r²SCAN's exchange–correlation kernel in the spins' response", "program": "dft", "known_error": "We haven't tested its orbital moments against measurements."}, "notes": ["Orbital moments are means over a site's atoms, within atomic spheres, in second variation, and positive where parallel to the atom's spin.", "The finest k-mesh has 125 points, with 184 empty bands and a smearing of 0.1 eV.", "An element's sites are numbered as they come in the structure.", "The remaining notes are on the crystal's structure and ground state.", "r²SCAN puts the magnetic metals Cr, Fe and Co too low in energy beside many of their compounds, so one that has been made can seem unstable, most of all where that element is among its competing phases.", "r²SCAN can give a metal moments that are too large, or that the real one lacks, and can choose the wrong order."], "values": {"anisotropy_constant_MJ_per_m3": null, "spin_magnetisation_T": 0.69, "orbital_moments_μB": {"spins along a": {"W": -0.029, "Co1": 0.091, "Co2": 0.087}}}, "structure": {"origin_choice": 2, "cell": {"a": 11.032}, "sites": [["W", "48f", 0.4244, 0.125, 0.125], ["Co", "16c", 0, 0, 0], ["Co", "32e", 0.2052, 0.2052, 0.2052], ["C", "16d", 0.5, 0.5, 0.5]], "relaxed_in": "r²SCAN", "starting_structure": "a calculated one from the Materials Project"}, "ground_state": {"method": "r²SCAN", "program": "dft", "energy_above_hull_meV_per_atom": 95, "magnetic_order": "ferromagnetic"}, "notes_on_the_results": {"notes": ["Spin–orbit coupling is added to the collinear state by second variation. In r²SCAN the spin moments within atomic spheres are W 0.04, Co1 1.73, Co2 1.64 μB.", "The crystal and its order are cubic, so to second order in the coupling no direction is favoured. The fourth-order constant that is left isn't calculated. In a metal it is usually some hundredths of a MJ/m³, but can be much more where an atom has a large orbital moment."]}, "run_times": {"this_property": ["r²SCAN single point with force-theorem magnetic anisotropy (28 atoms, 5×5×5 k-mesh, spin-polarised): 54 s on 16 vCPUs (AMD EPYC)."]}}